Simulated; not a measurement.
{"formula": "Li4Y3SbSe8", "space_group": "R-3m", "property": "orbital make-up of the electronic states", "method": {"name": "r²SCAN, with Löwdin's projections of the states", "program": "our DFT code", "known_error": "In our tests on 61 crystals, our DFT code and VASP agreed within 0.05 eV on a centre and 1 point on a share nine times in ten, but another choice of orbitals often changes a share by 10 to 60% of itself, and typically moves a centre by 0.1 eV, or by 0.3 for an early metal's d and 0.7 for a metal's p."}, "notes": ["Our DFT code projects the states on free atoms' orbitals, made orthogonal by Löwdin's method, and our own script averages over energy, so counts and shares are approximate.", "A shell's centre is the mean energy of the middle 80% of its filled states, over all its element's atoms, and its marks are the means around their 10% and 90% points. Its count includes its share of the bonds, so a formally empty shell has one too.", "Energies are from the valence-band top, and states are counted down to −17 eV. A shell may have gaps between its marks, so its centre is a mean and needn't be a level. Weight in a distant band can pull a mark far out, and the centre too.", "The shares of the highest filled and the lowest empty state are means over any states that are degenerate with them. Those within 0.3 eV can differ, since a flatter band nearby can outweigh that state.", "The rest of the states lies in shells that aren't named, such as most elements' outer s, or in no orbital, as between the atoms. Most metals' empty p shells aren't projected on, so their neighbours' counts and shares take in part of that weight.", "The d shell of Y is wide enough to take in part of the neighbours' states, so its weight in the filled states can be too high.", "These states are calculated without spin–orbit coupling, which would split Sb 5p and Se 4p.", "The remaining notes are on the crystal's structure and ground state.", "The gap in r²SCAN is typically 20 to 30% too narrow, by our tests."], "structure": {"cell": {"a": 8.134, "c": 19.474}, "sites": [["Li", "3a", 0, 0, 0], ["Li", "9e", 0.5, 0, 0], ["Y", "9d", 0.5, 0, 0.5], ["Sb", "3b", 0, 0, 0.5], ["Se", "6c", 0, 0, 0.2504], ["Se", "18h", 0.1666, 0.8334, 0.5842]], "relaxed_in": "r²SCAN", "starting_structure": "a calculated one from the Alexandria database"}, "values": {"filled_shells": {"Y 4d": {"electrons_per_atom": 1.8, "centre_eV": null, "lower_mark_eV": null, "upper_mark_eV": -1.4}, "Sb 5s": {"electrons_per_atom": 1.9, "centre_eV": -7.93, "lower_mark_eV": -12.6, "upper_mark_eV": -0.5}, "Sb 5p": {"electrons_per_atom": 2.3, "centre_eV": null, "lower_mark_eV": null, "upper_mark_eV": -2.4}, "Se 4p": {"electrons_per_atom": 4.9, "centre_eV": -2.27, "lower_mark_eV": -3.9, "upper_mark_eV": -1.0}}, "shares_within_0.3_eV_of_the_valence_band_top_percent": {"Se 4p": 68, "Sb 5s": 19, "Y 4d": 10, "Sb 5p": 1, "the rest": 2}, "shares_within_0.3_eV_of_the_conduction_band_bottom_percent": {"Y 4d": 52, "Sb 5p": 21, "Se 4p": 10, "the rest": 16}, "shares_of_the_highest_filled_state_percent": {"Se 4p": 71, "Sb 5s": 19, "Y 4d": 8, "the rest": 2}, "shares_of_the_lowest_empty_state_percent": {"Y 4d": 86, "Se 4p": 6, "the rest": 8}}, "ground_state": {"method": "r²SCAN", "program": "our DFT code", "energy_above_hull_meV_per_atom": 7, "magnetic_order": "none"}, "notes_on_the_results": {"notes": ["Part of Y 4d lies far down, among the s bands, which pull its lower mark down to −11.5 eV, and can pull its centre too, which comes out at −3.35 eV, so neither is given as a value.", "Part of Sb 5p lies far down, among the s bands, which pull its lower mark down to −11.0 eV, and can pull its centre too, which comes out at −4.44 eV, so neither is given as a value."]}, "run_times": {"this_property": ["Our DFT code, r²SCAN single point with density of states (16 atoms, 4×4×4 k-mesh, 9×9×9 k-mesh for the density of states): 28 s on 16 vCPUs (Intel Xeon)."]}}